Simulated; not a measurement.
{"formula": "Ba5AgZn2", "space_group": "I4/mcm", "property": "plasma frequency and Fermi velocity", "method": {"name": "r²SCAN", "program": "The DFT code and BoltzTraP2 26.3.1", "known_error": "In our tests on 28 metals, its plasma frequencies missed the measured ones by 13% in the median and were mostly too high, most of all in the magnets Fe and FeSn, at 1.7 and 2.6 times the measured."}, "notes": ["BoltzTraP2 interpolated the bands from 1590 irreducible k-points. The sums over the Fermi surface are at 300 K, without spin–orbit coupling. The plasma frequency is Drude's, unscreened. All electrons are taken to have one mean free path λ, which isn't calculated. Correlations that make electrons heavier are left out.", "These are the figures of the magnetic order that is given, and can change much with that order."], "caution": "The crystal's structure or ground state is in some doubt; see the notes after the results.", "structure": {"cell": {"a": 8.372, "c": 18.606}, "sites": [["Ba", "4c", 0, 0, 0], ["Ba", "16l", 0.1811, 0.6811, 0.1466], ["Ag", "4a", 0, 0, 0.25], ["Zn", "8h", 0.3962, 0.8962, 0]], "relaxed_in": "r²SCAN", "starting_structure": "a calculated one from the Alexandria database"}, "values": {"plasma_frequency_eV": 1.64, "rms_fermi_velocity_1e5_m_per_s": 2.1, "resistivity_times_mean_free_path_1e-16_ohm_m2": 41.9, "lowest_plasma_frequency_eV": 1.51, "highest_plasma_frequency_eV": 1.7, "resistivity_times_mean_free_path_along_best_axis_1e-16_ohm_m2": 39.6, "resistivity_times_mean_free_path_along_worst_axis_1e-16_ohm_m2": 47.5, "spin_polarisation_of_current_percent": -7}, "ground_state": {"method": "r²SCAN", "program": "dft", "energy_above_hull_meV_per_atom": 42, "magnetic_order": "ferromagnetic", "kind_of_order_is_decided_in_this_method": false}, "notes_on_the_results": {"notes": ["The plasma frequency is 1.70 eV in the ab plane and 1.51 along c, with a root mean square of 1.64.", "The resistivity times λ is 39.6 × 10⁻¹⁶ Ω m² in the ab plane and 47.5 along c, with a harmonic mean of 41.9.", "The mean plasma frequency is 1.11 eV for the majority spin and 1.20 eV for the minority spin, which add in squares. In these sums the two spins have 0.54 and 0.40 states per eV and atom, with root-mean-square velocities of 1.89 and 2.35 × 10⁵ m/s. With one relaxation time, the current's spin polarisation is 7%, in favour of the minority spin.", "The remaining notes are on the crystal's structure and ground state.", "The magnetic order is undecided, since a rougher run with opposed spins, which are slight within the atomic spheres, ended near or below parallel spins and wasn't followed up. DFT often gives a metal weak moments that the real one lacks, so this one's may not be real."]}, "run_times": {"this_property": ["r²SCAN single point with band energies, 12 runs (16 atoms, 147 k-points, spin-polarised): from 95 s (bands at 264 k-points) to 5.5 min (bands at 795 k-points) on 16 vCPUs, summing to 40 min.", "BoltzTraP2, band interpolation and Boltzmann transport, 6 runs (16 atoms, 24 bands): from 3 s (20 irreducible k-points) to 25 s (1,590 irreducible k-points) on 4 vCPUs (AMD EPYC), summing to 49 s.", "Together these used 11 vCPU-hours."]}}